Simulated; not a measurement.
{"formula": "Ca2Fe2O5", "space_group": "Pnma", "property": "relaxed structure and ground state", "method": {"name": "rVV10", "program": "VASP 6.6.1", "in_general": "The crystal is relaxed with density functional theory in VASP, a plane-wave PAW code, using rVV10, a nonlocal van der Waals functional, with spin. DFT starts from a learned potential's guess (PET-MAD or PET-OMat) where that lies near the starting structure, and from the starting structure too where the guess goes far. A few collinear magnetic orders are tried wherever a moment survives, and the relaxation keeps the starting symmetry unless such an order lowers it. All this is at 0 K, for perfectly ordered crystals, without zero-point energy, spin–orbit coupling or a Hubbard U. VASP gives the energies, forces and stresses, and our own optimiser moves the atoms and the cell, with the stress corrected for the finite cutoff.", "caveats": ["This functional's exchange is a GGA's, which makes a magnetic insulator's gap far too narrow, or closes it. In our test rev-vdW-DF2 gave NiCl₂ 1.0 eV, where HSE06 gave 4.2."]}, "notes": ["This functional's exchange is a GGA's, which makes a magnetic insulator's gap far too narrow, or closes it. In our test rev-vdW-DF2 gave NiCl₂ 1.0 eV, where HSE06 gave 4.2."], "structure": {"cell": {"a": 5.496, "b": 14.824, "c": 5.57}, "sites": [["Ca", "8d", 0.0381, 0.1108, 0.4844], ["Fe", "4a", 0, 0, 0], ["Fe", "4c", 0.0541, 0.25, 0.9422], ["O", "4c", 0.3946, 0.25, 0.8667], ["O", "8d", 0.0302, 0.6406, 0.9195], ["O", "8d", 0.2193, 0.5202, 0.2805]], "relaxed_in": "rVV10", "starting_structure": "a measured one from the Crystallography Open Database", "before_relaxation": {"space_group": "Pnma", "cell": {"a": 5.425, "b": 14.784, "c": 5.593}, "sites": [["Ca", "8d", 0.0184, 0.1079, 0.4769], ["Fe", "4a", 0, 0, 0], ["Fe", "4c", 0.0538, 0.25, 0.9346], ["O", "4c", 0.4035, 0.25, 0.8797], ["O", "8d", 0.0267, 0.641, 0.9226], ["O", "8d", 0.2371, 0.5162, 0.2625]]}}, "values": {"volume_Å3_per_atom": 12.61, "density_g_per_cm3": 3.98, "formation_energy_eV_per_atom": -2.279, "band_gap_eV": 0.18, "least_direct_gap_eV": 0.25, "magnetic_order": "antiferromagnetic", "net_spin_moment_μB_per_formula_unit": 0.0, "largest_atomic_spin_moment_μB": 3.43}, "measured": ["Measured at 300 K: a = 5.425 Å, b = 14.784 Å and c = 5.593 Å (Kagomiya et al., Physical Chemistry Chemical Physics, 2017; COD 7229416). The relaxed volume is 1.2% larger. In the measured cell, the relaxed fractional coordinates put every atom within 0.16 Å of its measured place."], "notes_on_the_results": {"notes": ["Relaxed Ca₂Fe₂O₅: space group Pnma, 36 atoms in the primitive cell, 12.61 Å³ per atom, 3.98 g/cm³", "Neighbours: Ca has 6 O at 2.32 to 2.51 Å [1 more O at 3.00 Å]. Fe1 has 6 O (2 at 1.99, 2 at 2.00 and 2 at 2.14 Å) [FeO₆ octahedron]. Fe2 has 4 O (2 at 1.85, 1 at 1.92 and 1 at 1.93 Å) [FeO₄ tetrahedron, angles 104 to 122°]. O1 has 2 Fe at 1.92 and 1.93 Å (130° apart) and 2 Ca at 2.36 Å. O2 has 2 Fe at 1.85 and 2.14 Å and 2 Ca at 2.32 and 2.44 Å. O3 has 2 Fe at 1.99 and 2.00 Å (158° apart) and 3 Ca (1 at 2.35, 1 at 2.46 and 1 at 2.51 Å). The shortest Ca–Fe distance is 3.03 Å, Ca–Ca 3.32 Å and Fe–Fe 3.48 Å.", "Formation energy: −2.279 eV per atom, from fcc Ca (space group Fm-3m), ferromagnetic bcc Fe (space group Im-3m) and O₂ molecules.", "Magnetism: antiferromagnetic, with no net moment. Spins are opposed in all of the Fe2–Fe2 pairs at 3.48 Å and in all of the Fe1–Fe2 pairs at 3.73 Å. The spins form alternating (120) layers, 2.2 Å apart. The pairs that O bridges at over 140° are Fe–O–Fe at 3.91 Å (158°), all opposed. The moments within atomic spheres, whose radii are about 0.4 of each atom's shortest bond and so grow with it, are Fe1 ±3.43, Fe2 ±3.22, O2 ±0.13 μB.", "This is the lowest state found from 39 collinear starts. On one structure close to the final one, rougher runs with fewer k-points give the states these energies in meV per Fe, by the share of pairs that are opposed: this order (all of Fe2–Fe2 at 3.48 Å, all of Fe1–Fe2 at 3.73 Å and all of Fe1–Fe1 at 3.91 Å), −303; half of Fe2–Fe2 at 3.48 Å, half of Fe1–Fe2 at 3.73 Å and half of Fe1–Fe1 at 3.91 Å, −146; all of Fe2–Fe2 at 3.48 Å, none of Fe1–Fe2 at 3.73 Å and all of Fe1–Fe1 at 3.91 Å, −144; parallel, 0. With each relaxed and with the full k-points, this state lies 238 meV per Fe below parallel spins. The list leaves out further states, from −142 up. In the list, the states at −146 and 0 are metals.", "Band gap (rVV10): 0.18 eV, indirect, from the zone-boundary point k = (0, 0, 0.5) to the zone-boundary point k = (0.5, 0, 0). The least direct gap is 0.25 eV, at the zone-boundary point k = (0, 0, 0.5). Here k is in the reciprocal axes of the conventional cell."]}, "run_times": {"this_calculation": ["The learned potential PET-OMat, first guess at the structure, which DFT may not use (36 atoms): 10 s on 4 vCPUs (AMD EPYC).", "VASP, rVV10 single point, 43 runs: from 4.3 min (36 atoms, 12 k-points, spin-polarised, light settings) to 43 min (72 atoms, 16 k-points, spin-polarised, light settings) on 32 vCPUs, summing to 8.5 h.", "The learned potential PET-OMat, finite-difference Hessian to precondition DFT's relaxation, 6 runs (36 atoms): 9 to 17 s each on 4 vCPUs, summing to 77 s.", "VASP, rVV10 relaxation, 6 runs (36 atoms, spin-polarised): from 63 min (50 k-points, 7 steps) to 8.5 h (50 k-points, 12 steps) on 32 vCPUs, summing to 21 h.", "VASP, rVV10 single point with band energies (36 atoms, 50 k-points, bands at 148 k-points, spin-polarised): 71 min on 32 vCPUs (AMD EPYC).", "Together these used 996 vCPU-hours."]}}